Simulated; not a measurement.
{"formula": "Sr3YNi2O8", "space_group": "Amm2", "property": "relaxed structure and formation energy", "method": {"name": "r²SCAN+U (U = 2.4 eV on Ni)", "program": "dft", "known_error": "On oxides and halides with a U in our tests, it missed measured formation enthalpies by 0.03 eV per atom and volumes by 1% on average. Its competing phases and elements may have used any of our builds. Put on one zero, their energies agreed within 0.13 meV per atom in nine of ten, but about one magnetic run in fifty ended in another state."}, "notes": ["A learned potential took the relaxation's first steps, and DFT finished it. No distortion of lower symmetry was looked for, except any that an order of spins or orbitals brings, so the crystal may be unstable against one.", "The hull is built from a list of measured and predicted phases of these elements, in the same method. Most of those were relaxed by a learned potential and then loosely by DFT, which in a few left the potential's cell as it was.", "The energies of the metals with a U, and of O₂, F₂ and Cl₂, each have a shift that is fitted to measured formation enthalpies.", "The states at the Fermi level are averaged over about 0.1 eV.", "A label such as Sr1 counts that element's sites, in the structure's order.", "The formation energy is relative to fcc Sr (ferromagnetic in r²SCAN, unlike the real metal; the moments lower that metal by about 8 meV per Sr atom), hcp Y (ferromagnetic in r²SCAN, unlike the real metal; the moments lower that metal by about 40 meV per Y atom), Ni's fitted energy and O₂'s fitted energy.", "Our list of phases has no other structure of this formula, so none was compared.", "r²SCAN+U can choose the wrong magnetic order, or give one to a crystal that really has none."], "caution": "Some of these results are doubtful; see the notes after them.", "values": {"formation_energy_eV_per_atom": -2.434, "energy_above_hull_meV_per_atom": 31, "band_gap_eV": 0.0, "states_at_fermi_level_per_eV_per_atom": 0.07, "unenhanced_sommerfeld_coefficient_mJ_per_K2_per_mol_of_atoms": 0.16, "density_g_per_cm3": 5.71, "volume_Å3_per_atom": 12.4, "magnetic_order": "ferromagnetic", "kind_of_order_is_decided_in_this_method": false, "net_moment_μB_per_formula_unit": 1.0, "dimensions_of_bonding": 3, "is_polar": true, "nearest_neighbours_Å": {"Ni–O": 1.89, "Y–O": 2.33, "Sr–O": 2.41}, "neighbours": {"Sr1": "9 O at 2.42 to 2.71 Å", "Sr2 and Sr3": "9 O at 2.41 to 2.70 Å", "Y": "9 O (5 at 2.33 to 2.37 and 4 at 2.69 to 2.70 Å)", "Ni1": "6 O (1 at 1.89, 4 at 1.90 and 1 at 1.93 Å) [NiO₆ octahedron, angles 85 to 94°]", "Ni2": "6 O (4 at 1.90, 1 at 1.92 and 1 at 2.07 Å) [NiO₆ octahedron, angles 85 to 94°]", "O1": "1 Ni at 1.89 Å and 5 Sr (1 at 2.42, 2 at 2.68 and 2 at 2.69 Å)", "O2 and O3": "1 Ni at 1.92 to 1.93 Å, 3 Sr at 2.41 to 2.69 Å and 2 Y at 2.69 to 2.70 Å", "O4": "1 Ni at 2.07 Å, 1 Y at 2.33 Å and 4 Sr (2 at 2.70 and 2 at 2.71 Å)", "O5": "2 Ni at 1.90 Å (172° apart), 1 Y at 2.37 Å and 3 Sr (1 at 2.57, 1 at 2.58 and 1 at 2.65 Å)"}, "shortest_distances_of_other_pairs_Å": {"Y–Ni": 3.12, "Sr–Ni": 3.15, "Sr–Y": 3.36, "Sr–Sr": 3.43, "Ni–Ni": 3.79}, "lowest_mixture_of_other_formulas": [{"formula": "Sr4Ni3O9", "space_group": "P321", "share_of_atoms": 0.571, "formation_energy_eV_per_atom": -2.105, "structure_is_from": "the Materials Project"}, {"formula": "SrY2O4", "space_group": "Pnma", "share_of_atoms": 0.25, "formation_energy_eV_per_atom": -3.711, "structure_is_from": "the Materials Project"}, {"formula": "SrNiO3", "space_group": "Pnma", "share_of_atoms": 0.179, "formation_energy_eV_per_atom": -1.87, "structure_is_from": "our own calculations"}], "energy_above_that_mixture_meV_per_atom": 31}, "structure": {"cell": {"a": 5.362, "b": 5.36, "c": 12.085}, "sites": [["Sr", "2a", 0, 0, 0], ["Sr", "2a", 0, 0, 0.2842], ["Sr", "2b", 0.5, 0, 0.4955], ["Y", "2b", 0.5, 0, 0.7731], ["Ni", "2a", 0, 0, 0.6404], ["Ni", "2b", 0.5, 0, 0.1372], ["O", "2a", 0, 0, 0.4842], ["O", "2a", 0, 0, 0.7999], ["O", "2b", 0.5, 0, 0.2958], ["O", "2b", 0.5, 0, 0.9656], ["O", "8f", 0.2596, 0.2401, 0.6472]], "relaxed_in": "r²SCAN+U (U = 2.4 eV on Ni)", "before_relaxation": {"source": "a guess, made by putting other elements into another crystal's structure, and relaxing or resizing it with learned potentials", "space_group": "Amm2", "cell": {"a": 5.341, "b": 5.341, "c": 12.072}, "sites": [["Sr", "2a", 0, 0, 0], ["Sr", "2a", 0, 0, 0.2845], ["Sr", "2b", 0.5, 0, 0.4953], ["Y", "2b", 0.5, 0, 0.7739], ["Ni", "2a", 0, 0, 0.6398], ["Ni", "2b", 0.5, 0, 0.1371], ["O", "2a", 0, 0, 0.4846], ["O", "2a", 0, 0, 0.7998], ["O", "2b", 0.5, 0, 0.2952], ["O", "2b", 0.5, 0, 0.9681], ["O", "8f", 0.2598, 0.2402, 0.6479]]}}, "notes_on_the_results": {"notes": ["Through its 9 O, Sr1 shares faces with 5 Sr and 4 Ni, edges with 2 Sr and 2 Y, and corners with 4 Sr, 4 Y and 1 Ni. Through its 9 O, Sr2 shares faces with 1 Sr, 4 Y and 4 Ni, edges with 4 Sr, and corners with 8 Sr and 1 Ni. Through its 9 O, Sr3 shares faces with 4 Sr, 1 Y and 4 Ni, edges with 2 Sr and 2 Y, and corners with 8 Sr and 1 Ni. Through its 9 O, Y shares faces with 5 Sr and 4 Ni, edges with 4 Sr, and corners with 4 Sr, 4 Y and 1 Ni. Through its 6 O, Ni1 shares faces with 6 Sr and 2 Y, and corners with 2 Sr and 4 Ni (Ni–O–Ni 172°). Through its 6 O, Ni2 shares faces with 6 Sr and 2 Y, and corners with 1 Sr, 1 Y and 4 Ni (Ni–O–Ni 172°).", "The relaxed crystal is itself among the listed phases, one built by analogy with a form of Sr₃LaNi₂O₈.", "The magnetic order is undecided, since the lowest states are too close to rank with confidence.", "Occupations of the d shells' natural orbitals, out of 1 for each spin, with U = 2.4 eV on Ni: Ni1, majority 1.00 × 3, 0.80, 0.69 and minority 1.00 × 3, 0.38, 0.28; Ni2, majority 1.00 × 3, 0.82, 0.76 and minority 1.00 × 3, 0.32, 0.27.", "The electrons with a U may settle in several states, and this is the lowest that a search found in this cell.", "The crystal comes out as a metal with its U, which suits insulators: a U favours moments, and an order of charges or orbitals that would open a gap can be missed."]}, "run_times": {"relaxation_and_ground_state": ["The learned potential PET-OMat, first guess at the structure, which DFT may not use (14 atoms): 11 s on 4 vCPUs (AMD EPYC).", "r²SCAN+U single point, 23 runs (14 atoms): from 14 s (36 k-points, spin-polarised, light settings) to 39 s (75 k-points, spin-polarised) on 4 vCPUs (AMD EPYC), summing to 9.8 min.", "r²SCAN+U single point, 13 runs (spin-polarised): from 17 s (14 atoms, 288 k-points, light settings) to 3.2 min (56 atoms, 72 k-points, light settings) on 16 vCPUs (AMD EPYC), summing to 11 min.", "r²SCAN+U search for the lowest filling of the orbitals, 3 runs (14 atoms, 3×3×3 k-mesh, spin-polarised, light settings): 23 to 68 s each on 4 vCPUs (AMD EPYC), summing to 2.2 min.", "r²SCAN+U relaxation, 4 runs (spin-polarised): from 25 s (14 atoms, 200 k-points, 6 steps) to 2.8 min (28 atoms, 120 k-points, 9 steps) on 16 vCPUs (AMD EPYC), summing to 4.8 min.", "r²SCAN+U single point with band energies, 2 runs (14 atoms, 480 k-points, spin-polarised): 34 s (bands at 22 k-points) and 61 s (bands at 207 k-points) on 16 vCPUs (AMD EPYC).", "Together these used 5.6 vCPU-hours."]}}